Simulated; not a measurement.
{"formula": "In5Ga2", "space_group": "P-1", "property": "Bader charges", "method": {"name": "r²SCAN, with Bader's analysis of the density", "program": "our DFT code", "known_error": "In our tests on over 100 crystals, our DFT code's and VASP's mean charges of an element differed by 0.01 e in the median, and by about 0.3 e at most, in perchlorates, where our DFT code's match a calculation with all the electrons."}, "notes": ["Sites are numbered by element in the order of the structure's list, and are given only where an element's atoms differ by 0.05 e or more.", "A Bader charge is not an oxidation state: in a salt it's usually smaller, and in an alloy it also counts how the atoms share the space.", "Our own script averages the atoms' charges, and gives any maximum of the density on a bond between two like atoms of a non-metal or metalloid to those atoms.", "Electrons between the atoms, as in an electride, count as an atom's unless the density has a maximum there."], "caution": "The crystal's structure or ground state is in some doubt; see the notes after the results.", "values": {"mean_charges_e": {"In": 0.11, "Ga": -0.27}, "charges_of_unlike_sites_e": {"In1": 0.01, "In2": 0.18, "In3": 0.08}, "mean_basin_volumes_Å3": {"In": 26.5, "Ga": 21.5}}, "structure": {"cell": {"a": 4.151, "b": 5.458, "c": 8.71, "alpha": 94.45, "beta": 103.52, "gamma": 111.6}, "sites": [["In", "1a", 0, 0, 0], ["In", "2i", 0.2814, 0.1762, 0.3765], ["In", "2i", 0.3867, 0.6318, 0.1405], ["Ga", "2i", 0.0113, 0.3912, 0.6277]], "relaxed_in": "r²SCAN", "starting_structure": "a calculated one from the Alexandria database"}, "ground_state": {"method": "r²SCAN", "program": "our DFT code", "energy_above_hull_meV_per_atom": 60, "magnetic_order": "none"}, "notes_on_the_results": {"notes": ["The remaining notes are on the crystal's structure and ground state.", "The crystal's relaxation moved far from the starting structure."]}, "run_times": {"this_property": ["Our DFT code, r²SCAN single point with Bader charges (7 atoms, 540 k-points): 16 s on 16 vCPUs (AMD EPYC)."]}}